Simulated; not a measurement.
{"title": "The residual resistivity of W (bcc) with Pd on sites of W, 12.0 for each 100 of all its sites", "composition, at.%": {"W": 88.0, "Pd": 12.0}, "the perfect crystal": "W (bcc), Im-3m (229)", "series": ["The residual resistivity of W (bcc) with Pd on sites of W", "The residual resistivity of W (bcc) with defects, about 12 for each 100 of all the crystal's sites", "The residual resistivity of metals with Pd on sites of the host, about 12 for each 100 of all the crystal's sites"], "method": "The Kubo–Greenwood formula, summed by our own script on the levels and velocities of plane-wave PAW DFT in VASP 6.6.1, in r²SCAN, PBEsol and LDA, all on structures that PBEsol relaxed at 400 eV on 2×2×2 k-points. Each method has one self-consistent run on each cell, on 8 other inequivalent k-points, at 400 eV, with a Gaussian smearing of 0.1 eV and the PBE PAW datasets Pd and W. These cells have no spin, since PBEsol, begun with parallel moments, had kept none over 0.15 μB by the end of its relaxation, though its iterations can lose weak ones. A periodic cell conducts perfectly by itself, so each one's conductivity, as a mean over directions, was summed with an added scattering rate η of 0.1 to 0.5 eV (a Lorentzian's half width), and fitted to 1/(ρ + aη) + cη. The result is the cells' mean ρ, and the extrapolation is our own. The atoms are at rest, so it leaves out phonons, as well as grain boundaries, surfaces, spin–orbit coupling and localisation beyond the cell.", "structures found by": "Three supercells of different shapes each had 200 W sites. In each, 24 random W atoms were replaced by Pd. Each cell was shaken and relaxed on the learned potential PET-MAD, and PBEsol then relaxed its atoms and its cell. The disorder is frozen in, and wasn't annealed. We didn't calculate whether the crystal would hold so much, or would hold it in this form, so a real film may instead have other defects, clusters or a second phase.", "our tests": "We compared about 680 of our results with about 3 defects for each 100 sites, in PBEsol, with the dilute limit by another method and program, which they needn't match exactly. In hosts with ample carriers, about 530 defects with no spin gave a median of 0.99 times that limit, with four fifths between 0.78 and 1.22 times, and all between 0.3 and 2.5. Another 70 weak scatterers, whose limit is under 5 µΩ·cm, gave 0.8 to 2.3 times, and 34 that were run with spin 0.2 to 1.9. In semimetals and other hosts with few carriers, 46 gave 0.1 to 3.3 times. That leaves out the cases that we call unresolved and ten whose guests lay in another place, and no larger amount was compared. The functionals share these errors, so their spread is no bound on them.", "lab check": "This method narrowly passed its lab check on crystals. r²SCAN (or PBEsol, for three with moments) was off by a factor of 1.32 on average, where our limit for passing is 1.35, against the measured residual resistivities of 21 crystals with 2 to 26% of vacancies or solutes. It gave 0.6 to 1.3 times the measured value, but 3.5 times for one nitride whose perfect crystal is unstable. It put in the right order all ten pairs that differ only in amount, and whose measured values differ by over 20%. None had interstitials or exchanged atoms, and none was of NiAl, TiN, Ru, Mo, Rh or Ir.", "results": {"r²SCAN": {"the residual resistivity, in µΩ·cm": 67.7, "the same from each cell alone, µΩ·cm": [68.4, 67.5, 67.2], "the same from η of 0.2 to 0.6 eV, µΩ·cm": 70.1, "the same for the perfect crystal, which should give zero, µΩ·cm": 0.1, "states at the Fermi level, per eV and atom": 0.59, "the perfect crystal's states there": 0.4}, "PBEsol": {"the residual resistivity, in µΩ·cm": 65.6, "the same from each cell alone, µΩ·cm": [65.7, 65.5, 65.4], "the same from η of 0.2 to 0.6 eV, µΩ·cm": 67.6, "the same for the perfect crystal, which should give zero, µΩ·cm": 0.1, "states at the Fermi level, per eV and atom": 0.64, "the perfect crystal's states there": 0.44}, "LDA": {"the residual resistivity, in µΩ·cm": 64.5, "the same from each cell alone, µΩ·cm": [65.4, 62.7, 65.2], "the same from η of 0.2 to 0.6 eV, µΩ·cm": 66.3, "the same for the perfect crystal, which should give zero, µΩ·cm": 0.1, "states at the Fermi level, per eV and atom": 0.64, "the perfect crystal's states there": 0.45}}, "the methods' range, as % of their mean": 5, "the resistivity over the number of defects for each 100 of all the sites, µΩ·cm": {"r²SCAN": 5.6, "PBEsol": 5.5, "LDA": 5.4}, "each element's rough share of the states at the Fermi level within the atoms' spheres, in r²SCAN, %": {"W": 85, "Pd": 15}, "the relaxed cells, in PBEsol": {"density, g/cm³": 18.8, "the perfect crystal's density, g/cm³": 19.7, "swelling over the perfect crystal with as many sites, % by volume (unsure by 0.5 points or more)": -0.5, "the largest principal strain of any cell against the perfect crystal, at equal volumes, % (unsure by up to 2 points)": 0.3, "rms move of the atoms from their sites, Å": 0.06, "shortest and typical distance from an atom of the first element to the nearest of the second, Å": {"Pd–Pd": [2.72, 3.0], "Pd–W": [2.65, 2.7], "W–W": [2.6, 2.67]}}, "the first cell": {"vectors, Å": [[-3.124, -6.272, -12.59], [3.13, -12.54, 6.292], [-14.099, -1.566, 4.731]], "atoms, Å": [["Pd", -1.57, -14.16, -7.87], ["Pd", -12.56, -12.55, -6.25], ["Pd", -12.5, -18.83, 0.08], ["Pd", -9.36, -15.63, -3.04], ["Pd", -14.04, -14.11, -1.61], ["Pd", -9.34, -9.37, -6.29], ["Pd", -1.57, -7.85, -7.81], ["Pd", 0.02, -12.58, -3.18], ["Pd", -6.3, -15.72, 3.15], ["Pd", 0.03, -12.57, 0.02], ["Pd", -14.07, -7.75, -1.62], ["Pd", -12.59, -9.43, -0.04], ["Pd", -3.12, -6.38, -3.17], ["Pd", -3.11, -12.56, 3.19], ["Pd", -12.58, -9.43, 3.15], ["Pd", -10.91, -10.91, 4.79], ["Pd", -3.08, -6.33, 0.03], ["Pd", -6.28, -12.58, 6.23], ["Pd", -9.52, -6.25, 3.08], ["Pd", -6.2, -6.28, 3.1], ["Pd", -1.58, -1.54, -1.61], ["Pd", -9.41, -12.55, 9.41], ["Pd", -6.27, -9.31, 6.21], ["Pd", -1.64, -7.82, 4.72], ["W", -9.45, -18.79, -3.2], ["W", -7.85, -17.27, -4.7], ["W", -6.35, -15.7, -6.25], ["W", -6.29, -18.82, -3.15], ["W", -4.72, -17.24, -4.7], ["W", -3.15, -15.69, -6.27], ["W", -1.52, -17.24, -4.71], ["W", -14.1, -14.13, -4.67], ["W", -14.1, -17.23, -1.54], ["W", -12.47, -15.78, -3.18], ["W", -10.94, -14.1, -4.66], ["W", -9.44, -12.56, -6.34], ["W", -7.8, -10.98, -7.86], ["W", -6.25, -9.39, -9.43], ["W", -4.69, -7.82, -11.04], ["W", -10.96, -17.27, -1.56], ["W", -7.82, -14.08, -4.71], ["W", -6.3, -12.51, -6.28], ["W", -4.71, -10.99, -7.86], ["W", -3.12, -9.39, -9.45], ["W", -7.82, -17.3, -1.55], ["W", -6.32, -15.68, -3.12], ["W", -4.71, -14.1, -4.75], ["W", -3.12, -12.52, -6.28], ["W", -1.6, -10.97, -7.9], ["W", -4.71, -17.24, -1.57], ["W", -3.16, -15.67, -3.15], ["W", -1.6, -14.13, -4.79], ["W", -0.03, -15.6, -3.13], ["W", -15.66, -9.34, -6.24], ["W", -14.09, -7.87, -7.86], ["W", -14.1, -10.96, -4.7], ["W", -12.49, -9.46, -6.27], ["W", -10.99, -7.86, -7.87], ["W", -12.51, -12.54, -3.24], ["W", -10.93, -10.98, -4.68], ["W", -7.8, -7.81, -7.9], ["W", -6.26, -6.25, -9.44], ["W", -12.48, -15.79, -0.01], ["W", -11.03, -14.09, -1.54], ["W", -9.38, -12.58, -3.15], ["W", -7.82, -10.99, -4.69], ["W", -6.31, -9.4, -6.29], ["W", -4.66, -7.84, -7.87], ["W", -3.17, -6.25, -9.41], ["W", -10.94, -17.23, 1.61], ["W", -9.39, -15.68, -0.04], ["W", -7.81, -14.08, -1.53], ["W", -6.24, -12.54, -3.13], ["W", -4.7, -10.98, -4.7], ["W", -3.15, -9.42, -6.27], ["W", -7.84, -17.26, 1.54], ["W", -6.26, -15.69, 0.03], ["W", -4.7, -14.11, -1.59], ["W", -3.09, -12.53, -3.14], ["W", -1.59, -10.98, -4.75], ["W", -3.14, -15.66, 0.0], ["W", -1.59, -14.11, -1.57], ["W", 0.01, -15.63, 0.0], ["W", -14.04, -7.86, -4.65], ["W", -12.58, -6.3, -6.31], ["W", -14.08, -11.12, -1.6], ["W", -12.54, -9.45, -3.11], ["W", -10.98, -7.84, -4.69], ["W", -9.4, -6.33, -6.29], ["W", -12.5, -12.5, -0.01], ["W", -10.94, -10.99, -1.59], ["W", -9.39, -9.39, -3.17], ["W", -7.8, -7.81, -4.68], ["W", -6.26, -6.27, -6.29], ["W", -4.7, -4.69, -7.86], ["W", -12.48, -15.69, 3.17], ["W", -11.01, -14.11, 1.57], ["W", -9.4, -12.54, -0.01], ["W", -7.82, -10.96, -1.56], ["W", -6.26, -9.4, -3.14], ["W", -4.7, -7.85, -4.76], ["W", -3.12, -6.23, -6.23], ["W", -9.36, -15.66, 3.13], ["W", -7.85, -14.08, 1.56], ["W", -6.24, -12.53, 0.02], ["W", -4.68, -10.97, -1.57], ["W", -3.12, -9.36, -3.15], ["W", -1.47, -7.9, -4.81], ["W", -4.71, -14.1, 1.54], ["W", -3.09, -12.52, 0.04], ["W", -1.56, -10.95, -1.56], ["W", -0.03, -9.52, -3.16], ["W", -1.57, -14.15, 1.59], ["W", 1.57, -14.13, 1.64], ["W", -15.7, -6.27, -3.18], ["W", -12.49, -6.24, -3.17], ["W", -10.96, -7.83, -1.59], ["W", -9.37, -6.23, -3.13], ["W", -7.8, -4.71, -4.74], ["W", -12.49, -12.49, 3.14], ["W", -10.93, -10.97, 1.58], ["W", -9.43, -9.4, -0.02], ["W", -7.83, -7.83, -1.56], ["W", -6.21, -6.25, -3.12], ["W", -4.7, -4.69, -4.73], ["W", -11.01, -14.09, 4.72], ["W", -9.39, -12.54, 3.13], ["W", -7.83, -10.96, 1.58], ["W", -6.27, -9.4, 0.02], ["W", -4.71, -7.86, -1.55], ["W", -1.59, -4.67, -4.72], ["W", -9.42, -15.67, 6.28], ["W", -7.9, -14.11, 4.7], ["W", -6.23, -12.56, 3.19], ["W", -4.71, -10.97, 1.57], ["W", -3.1, -9.37, -0.01], ["W", -1.46, -7.88, -1.58], ["W", -4.65, -14.17, 4.76], ["W", -1.57, -10.93, 1.58], ["W", 0.03, -9.46, 0.05], ["W", -1.51, -14.13, 4.76], ["W", -0.08, -12.51, 3.12], ["W", 1.58, -10.94, 1.63], ["W", -14.09, -4.71, -1.57], ["W", -14.17, -7.81, 1.57], ["W", -12.53, -6.31, 0.03], ["W", -10.99, -4.73, -1.54], ["W", -11.0, -7.86, 1.52], ["W", -9.39, -6.26, 0.04], ["W", -7.8, -4.72, -1.54], ["W", -6.3, -3.11, -3.14], ["W", -9.43, -9.33, 3.1], ["W", -7.84, -7.84, 1.56], ["W", -6.22, -6.27, 0.05], ["W", -4.68, -4.7, -1.56], ["W", -3.17, -3.19, -3.16], ["W", -10.99, -14.1, 7.8], ["W", -9.32, -12.54, 6.32], ["W", -7.9, -10.94, 4.67], ["W", -6.28, -9.37, 3.2], ["W", -4.68, -7.9, 1.58], ["W", -1.52, -4.66, -1.58], ["W", -7.83, -14.15, 7.87], ["W", -4.71, -10.94, 4.71], ["W", -3.17, -9.46, 3.14], ["W", -1.53, -7.86, 1.66], ["W", -0.04, -6.27, 0.05], ["W", -3.18, -12.55, 6.26], ["W", -1.54, -10.92, 4.77], ["W", 0.01, -9.43, 3.16], ["W", -0.02, -12.52, 6.31], ["W", 1.62, -10.97, 4.73], ["W", -14.08, -4.73, 1.58], ["W", -12.5, -6.29, 3.16], ["W", -11.01, -4.67, 1.55], ["W", -9.41, -3.11, -0.04], ["W", -12.56, -9.36, 6.35], ["W", -11.01, -7.88, 4.77], ["W", -7.83, -4.69, 1.57], ["W", -6.26, -3.13, 0.02], ["W", -10.9, -10.95, 7.78], ["W", -9.31, -9.28, 6.31], ["W", -7.9, -7.79, 4.63], ["W", -4.69, -4.63, 1.56], ["W", -3.12, -3.18, 0.02], ["W", -7.81, -10.91, 7.81], ["W", -4.6, -7.8, 4.71], ["W", -3.18, -6.23, 3.07], ["W", -1.54, -4.67, 1.6], ["W", 0.03, -3.14, 0.01], ["W", -0.02, -6.23, 3.15], ["W", -12.59, -3.1, 3.16], ["W", -12.47, -6.25, 6.3], ["W", -11.0, -4.66, 4.74], ["W", -9.43, -3.17, 3.14], ["W", -7.84, -1.59, 1.6], ["W", -7.88, -4.7, 4.69], ["W", -6.27, -3.17, 3.2], ["W", -4.7, -1.55, 1.58], ["W", 0.0, -18.8, -6.26]]}, "run_times": ["relaxations with the learned potential PET-MAD, and not DFT, 4 runs (200 atoms): 24 to 30 s each on 4 vCPUs (AMD EPYC).", "PBEsol test for moments, in VASP, 3 runs (200 atoms): 1,803 to 2,785 s each on 32 vCPUs (AMD EPYC).", "PBEsol relaxation, in VASP, 4 runs (200 atoms): 775 to 7,391 s each on 32 vCPUs (AMD EPYC, Intel Xeon).", "r²SCAN single point with optical matrix elements, in VASP, 6 runs (200 atoms): 2,029 to 5,152 s each on 32 vCPUs (AMD EPYC, Intel Xeon).", "PBEsol single point with optical matrix elements, in VASP, 6 runs (200 atoms): 1,462 to 3,728 s each on 32 vCPUs (AMD EPYC, Intel Xeon).", "LDA single point with optical matrix elements, in VASP, 6 runs (200 atoms): 1,051 to 3,303 s each on 32 vCPUs (AMD EPYC, Intel Xeon)."]}